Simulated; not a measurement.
{"formula": "SrNiO3", "space_group": "P6_3/mmc", "property": "relaxed structure and formation energy", "method": {"name": "r²SCAN", "program": "dft", "known_error": "On oxides and halides in our tests, it missed measured formation enthalpies by 0.07 eV per atom and volumes by 1% on average. Its competing phases and elements may have used one too. Put on one zero, their energies agreed within 0.13 meV per atom in nine of ten, but about one magnetic run in fifty ended in another state."}, "notes": ["A learned potential took the relaxation's first steps, and DFT finished it. No distortion of lower symmetry was looked for, except any that an order of spins or orbitals brings, so the crystal may be unstable against one.", "The hull is built from a list of measured and predicted phases of these elements, in the same method. Most of those were relaxed by a learned potential and then loosely by DFT, which in a few left the potential's cell as it was.", "In our tests the cohesive energies of 22 transition metals missed by 0.4 eV per atom on average, and a compound carries its elements' errors in proportion.", "The gap in r²SCAN is typically 20 to 30% too narrow, by our tests."], "values": {"formation_energy_eV_per_atom": -1.935, "energy_above_hull_meV_per_atom": 17, "cohesive_energy_eV_per_atom": 4.93, "band_gap_eV": 1.67, "gap_is_direct": false, "least_direct_gap_eV": 1.85, "density_g_per_cm3": 5.44, "volume_Å3_per_atom": 11.86, "magnetic_order": "none", "dimensions_of_bonding": 3, "is_polar": false, "nearest_neighbours_Å": {"Ni–O": 1.86, "Sr–O": 2.69}, "neighbours": {"Sr": "12 O (6 at 2.69 and 6 at 2.90 Å) [SrO₁₂ anticuboctahedron]", "Ni": "6 O at 1.86 Å [NiO₆ octahedron, angles 84 to 96°]", "O": "2 Ni at 1.86 Å (79° apart) and 4 Sr (2 at 2.69 and 2 at 2.90 Å)"}, "shortest_distances_of_other_pairs_Å": {"Ni–Ni": 2.37, "Sr–Ni": 3.32, "Sr–Sr": 3.9}, "lowest_mixture_of_other_formulas": [{"formula": "Sr6Ni5O15", "space_group": "R32", "share_of_atoms": 0.821, "formation_energy_eV_per_atom": -2.054, "structure_is_by_analogy": true}, {"formula": "SrNi4O8", "space_group": "R-3m", "share_of_atoms": 0.137, "formation_energy_eV_per_atom": -1.38, "structure_is_from": "the Materials Project"}, {"formula": "O2", "space_group": "C2/m", "share_of_atoms": 0.042, "formation_energy_eV_per_atom": -0.028, "structure_is_from": "the Materials Project"}], "energy_above_that_mixture_meV_per_atom": -59}, "structure": {"cell": {"a": 5.378, "c": 4.735}, "sites": [["Sr", "2c", "1/3", "2/3", 0.25], ["Ni", "2a", 0, 0, 0], ["O", "6h", 0.8461, 0.6922, 0.25]], "relaxed_in": "r²SCAN", "before_relaxation": {"source": "a calculated one from the Materials Cloud three-dimensional crystals database, as copied in the data set Massive Atomic Diversity", "space_group": "P6_3/mmc", "cell": {"a": 5.331, "c": 4.747}, "sites": [["Sr", "2c", "1/3", "2/3", 0.25], ["Ni", "2a", 0, 0, 0], ["O", "6h", 0.8446, 0.6892, 0.25]]}}, "notes_on_the_results": {"notes": ["Through its 12 O, Sr shares faces with 8 Sr and 6 Ni, and corners with 6 Sr and 6 Ni. Through its 6 O, Ni shares faces with 6 Sr and 2 Ni, and corners with 6 Sr.", "The formation energy is relative to fcc Sr (ferromagnetic in r²SCAN, unlike the real metal; the moments lower that metal by about 8 meV per Sr atom), ferromagnetic fcc Ni and O₂ molecules.", "The crystal lies 17 meV per atom above another structure of this formula, one from our own calculations in space group Pnma. That structure has a formation energy of −1.953 eV per atom and 12.0 Å³ per atom, and is listed with 20 atoms in its primitive cell. On its own mesh of k-points, that structure's gap is 1.8 eV in r²SCAN.", "The relaxed crystal is itself among the listed phases, one built by analogy with a form of BaNiO₃.", "No moments survive from a start with parallel spins.", "The band gap is indirect, from M to a point near k = (0.5, 0, 0.39). The least direct gap lies at a point near k = (0.5, 0, 0.3). Here k is in the reciprocal axes of the conventional cell."]}, "run_times": {"relaxation_and_ground_state": ["r²SCAN single point, 2 runs (10 atoms): 7 s (5×5×5 k-mesh, spin-polarised) and 9 s (392 k-points) on 4 vCPUs.", "r²SCAN relaxation (10 atoms, 5×5×5 k-mesh, 5 steps): 5 s on 4 vCPUs (Intel Xeon 6975P-C).", "r²SCAN single point with band energies, 2 runs (10 atoms, 5×5×5 k-mesh): 16 s (bands at 23 k-points) and 26 s (bands at 70 k-points) on 4 vCPUs (Intel Xeon).", "Together these used 4.2 vCPU-minutes."]}}